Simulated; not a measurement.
{"formula": "Ca2MgIr4Sn3", "space_group": "P-4m2", "property": "plasma frequency and Fermi velocity", "method": {"name": "r²SCAN", "program": "The DFT code and BoltzTraP2 26.3.1", "known_error": "In our tests on 28 metals, its plasma frequencies missed the measured ones by 13% in the median and were mostly too high, most of all in the magnets Fe and FeSn, at 1.7 and 2.6 times the measured."}, "notes": ["BoltzTraP2 interpolated the bands from 105 irreducible k-points. The sums over the Fermi surface are at 300 K, without spin–orbit coupling. The plasma frequency is Drude's, unscreened. All electrons are taken to have one mean free path λ, which isn't calculated. Correlations that make electrons heavier are left out."], "values": {"plasma_frequency_eV": 3.58, "rms_fermi_velocity_1e5_m_per_s": 5.06, "resistivity_times_mean_free_path_1e-16_ohm_m2": 20.1, "lowest_plasma_frequency_eV": 3.32, "highest_plasma_frequency_eV": 3.71, "resistivity_times_mean_free_path_along_best_axis_1e-16_ohm_m2": 18.8, "resistivity_times_mean_free_path_along_worst_axis_1e-16_ohm_m2": 23.5}, "structure": {"cell": {"a": 4.305, "c": 11.274}, "sites": [["Ca", "2g", 0, 0.5, 0.2523], ["Mg", "1a", 0, 0, 0], ["Ir", "1c", 0.5, 0.5, 0.5], ["Ir", "1d", 0, 0, 0.5], ["Ir", "2g", 0, 0.5, 0.8614], ["Sn", "1b", 0.5, 0.5, 0], ["Sn", "2g", 0, 0.5, 0.631]], "relaxed_in": "r²SCAN", "starting_structure": "a calculated one from the Alexandria database"}, "ground_state": {"method": "r²SCAN", "program": "dft", "energy_above_hull_meV_per_atom": 52, "magnetic_order": "none"}, "notes_on_the_results": {"notes": ["The plasma frequency is 3.71 eV in the ab plane and 3.32 along c, with a root mean square of 3.58. On their own k-mesh, these sums have 0.40 states per eV and atom at the Fermi level.", "The resistivity times λ is 18.8 × 10⁻¹⁶ Ω m² in the ab plane and 23.5 along c, with a harmonic mean of 20.1."]}, "run_times": {"this_property": ["r²SCAN single point with band energies (10 atoms, 256 k-points, bands at 50 k-points): 38 s on 4 vCPUs (AMD EPYC).", "r²SCAN single point with band energies, 2 runs (10 atoms, 256 k-points): 11 s (bands at 105 k-points) and 37 s (bands at 320 k-points) on 16 vCPUs (AMD EPYC).", "BoltzTraP2, band interpolation and Boltzmann transport, 2 runs (10 atoms, 9 bands): 5 s (50 irreducible k-points) and 5 s (105 irreducible k-points) on 4 vCPUs (AMD EPYC).", "Together these used 16 vCPU-minutes."]}}